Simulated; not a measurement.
{"formula": "TbPO4", "space_group": "I4_1/amd", "property": "the optical frequencies, with the atoms that move in each", "method": {"name": "lattice dynamics at Γ, starting from the crystal as relaxed in PBE+D3", "program": "our DFT code", "run_in": "PBE+D3", "as_run": ["Our DFT code calculated the vibrations at Γ by perturbation theory in PBE+D3, for the relaxed crystal."], "in_general": "The harmonic frequencies at the zone centre of the primitive cell are calculated in the ground state's own method and magnetic order, for a metal or an insulator. They leave out the longitudinal shift, anharmonicity and the rest of the zone, so they can't show that a crystal is stable. Against 15 or more crystals' measurements, r²SCAN's and HSE06's highest frequency was typically 2 or 3% off, more if soft. Our DFT code gives the force constants, or VASP the forces on displaced atoms, from which our own scripts take them. The scripts impose the crystal's symmetry and the acoustic sum rule, and find the modes.", "caveats": ["Our PAW files hold the 4f electrons of Tb in the core, as those of a trivalent ion, so its 4f moments and levels are left out unless a method treats that shell by name."]}, "notes": ["Our DFT code calculated the vibrations at Γ by perturbation theory in PBE+D3, for the relaxed crystal."], "structure": {"origin_choice": 2, "cell": {"a": 6.943, "c": 6.066}, "sites": [["Tb", "4a", 0, 0.75, 0.125], ["P", "4b", 0, 0.25, 0.375], ["O", "16h", 0, 0.0751, 0.2155]], "relaxed_in": "PBE+D3", "starting_structure": "a measured one from the Crystallography Open Database"}, "values": {"lowest_optical_vibration_at_Γ_in_cm⁻¹": 106, "highest_vibration_at_Γ_without_the_longitudinal_shift_in_cm⁻¹": 1024}, "notes_on_the_results": {"notes": ["Optical vibrations at Γ in cm⁻¹, each with the element that has the largest share of its kinetic energy: 106 (100% O), 128 (×2, 69% Tb), 140 (93% Tb), 179 (×2, 69% O), 193 (×2, 50% O), 216 (100% O), 263 (54% O), 289 (×2, 73% O), 294 (66% O), 310 (100% O), 323 (×2, 95% O), 394 (100% O), 466 (100% O), 493 (×2, 72% O), 535 (100% O), 548 (×2, 78% O), 604 (66% O), 625 (70% O), 951 (100% O), 957 (×2, 59% O), 963 (100% O), 984 (×2, 59% O), 1024 (55% O), 1024 (60% O). In a polar crystal these are the transverse frequencies.", "Each element's frequency in cm⁻¹, if one of its atoms moved in every primitive cell, all in step, with the other atoms held, as a root mean square over sites and directions: Tb 154, P 710 and O 574. The root mean square of all the frequencies at Γ, with the three acoustic ones as zero, is 555 cm⁻¹."]}, "run_times": {"this_calculation": ["Our DFT code, PBE+D3 DFPT Γ-point phonons with their ground state (12 atoms, 4×4×4 k-mesh): 84 s on 4 vCPUs (AMD EPYC)."]}}